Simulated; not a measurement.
{"formula": "NaAc3Mn2O9", "space_group": "P-3m1", "property": "relaxed structure and formation energy", "method": {"name": "r²SCAN+U (U = 1.7 eV on Mn)", "program": "dft", "known_error": "On oxides and halides with a U in our tests, it missed measured formation enthalpies by 0.03 eV per atom and volumes by 1% on average."}, "notes": ["A learned potential took the relaxation's first steps, and DFT finished it. No distortion of lower symmetry was looked for, except any that an order of spins or orbitals brings, so the crystal may be unstable against one.", "The values with spin–orbit coupling rest on a further run, with no atom moved and the spins started along c. All the others leave it out.", "The hull is built from a list of measured and predicted phases of these elements, in the same method. Most of those were relaxed by a learned potential and then loosely by DFT, which in a few left the potential's cell as it was.", "The energies of the metals with a U, and of O₂, F₂ and Cl₂, each have a shift that is fitted to measured formation enthalpies.", "A label such as Ac1 counts that element's sites, in the structure's order.", "The formation energy is relative to bcc Na, Mn's fitted energy, fcc Ac and O₂'s fitted energy.", "Our list of phases has no other structure of this formula, so none was compared.", "Actinium has no stable isotope, so this crystal is radioactive.", "In our tests on oxides, the gap in r²SCAN with a U missed measured ones by 0.5 eV on average, and was about as often too wide as too narrow.", "r²SCAN+U can choose the wrong magnetic order, or give one to a crystal that really has none."], "structure": {"cell": {"a": 5.587, "c": 6.879}, "sites": [["Na", "1a", 0, 0, 0], ["Mn", "2d", "1/3", "2/3", 0.3348], ["Ac", "1b", 0, 0, 0.5], ["Ac", "2d", "1/3", "2/3", 0.8377], ["O", "3f", 0.5, 0, 0.5], ["O", "6i", 0.1782, 0.8218, 0.1838]], "relaxed_in": "r²SCAN+U (U = 1.7 eV on Mn)", "before_relaxation": {"source": "a calculated one from the Alexandria database", "space_group": "P-3m1", "cell": {"a": 5.639, "c": 6.955}, "sites": [["Na", "1a", 0, 0, 0], ["Mn", "2d", "1/3", "2/3", 0.335], ["Ac", "1b", 0, 0, 0.5], ["Ac", "2d", "1/3", "2/3", 0.8372], ["O", "3f", 0.5, 0, 0.5], ["O", "6i", 0.1773, 0.8227, 0.1831]]}}, "values": {"formation_energy_eV_per_atom": -2.945, "energy_above_hull_meV_per_atom": 0, "band_gap_eV": 2.85, "gap_is_direct": false, "least_direct_gap_eV": 3.04, "density_g_per_cm3": 8.55, "volume_Å3_per_atom": 12.4, "magnetic_order": "antiferromagnetic", "kind_of_order_is_decided_in_this_method": true, "net_moment_μB_per_formula_unit": 0.0, "formation_energy_with_spin_orbit_eV_per_atom": -2.939, "band_gap_with_spin_orbit_eV": 2.76, "dimensions_of_bonding": 3, "is_polar": false, "nearest_neighbours_Å": {"Mn–O": 1.82, "Na–O": 2.14, "Ac–O": 2.78}, "neighbours": {"Na": "6 O at 2.14 Å [NaO₆ octahedron]", "Mn": "6 O (3 at 1.82 and 3 at 1.97 Å) [MnO₆ octahedron]", "Ac1": "12 O (6 at 2.78 and 6 at 2.79 Å) [AcO₁₂ cuboctahedron]", "Ac2": "12 O (6 at 2.80, 3 at 2.81 and 3 at 2.83 Å) [AcO₁₂ cuboctahedron]", "O1": "2 Mn at 1.97 Å (180° apart) and 4 Ac (2 at 2.79 and 2 at 2.83 Å)", "O2": "1 Mn at 1.82 Å, 1 Na at 2.14 Å and 4 Ac (1 at 2.78, 2 at 2.80 and 1 at 2.81 Å)"}, "shortest_distances_of_other_pairs_Å": {"Na–Ac": 3.41, "Mn–Ac": 3.42, "Ac–Ac": 3.92, "Mn–Mn": 3.95, "Na–Mn": 3.96}, "lowest_mixture_of_other_formulas": [{"formula": "Ac4Mn3O12", "space_group": "R-3m", "share_of_atoms": 0.633, "formation_energy_eV_per_atom": -2.975, "structure_is_from": "our own calculations"}, {"formula": "Na2MnO3", "space_group": "C2/m", "share_of_atoms": 0.2, "formation_energy_eV_per_atom": -1.938, "structure_is_from": "the Materials Project"}, {"formula": "Ac2O3", "space_group": "P-3m1", "share_of_atoms": 0.167, "formation_energy_eV_per_atom": -3.688, "structure_is_from": "the Materials Project"}], "energy_above_that_mixture_meV_per_atom": -58}, "notes_on_the_results": {"notes": ["Through its 6 O, Na shares faces with 8 Ac, and corners with 6 Mn. Through its 6 O, Mn shares faces with 8 Ac, and corners with 3 Na and 3 Mn (Mn–O–Mn 180°). Through its 12 O, Ac1 shares faces with 2 Na, 6 Mn and 6 Ac, and corners with 12 Ac. Through its 12 O, Ac2 shares faces with 3 Na, 5 Mn and 6 Ac, and corners with 12 Ac.", "The relaxed crystal is itself among the listed phases, one from Alexandria.", "Occupations of the d shells' natural orbitals, out of 1 for each spin, with U = 1.7 eV on Mn: Mn, majority 0.99 × 3, 0.48 × 2 and minority 0.33 × 2, 0.13 × 3.", "The band gap is indirect, from Γ to K. The least direct gap lies at K."]}, "run_times": {"relaxation_and_ground_state": ["The learned potential PET-OMat, first guess at the structure, which DFT may not use (15 atoms): 9 s on 4 vCPUs (AMD EPYC).", "r²SCAN+U single point, 6 runs: from 23 s (15 atoms, 4×4×4 k-mesh, light settings) to 47 s (30 atoms, 32 k-points, spin-polarised, light settings) on 4 vCPUs (Intel Xeon), summing to 3.8 min.", "r²SCAN+U single point, 6 runs (spin-polarised): from 10 s (30 atoms, 32 k-points, light settings) to 38 s (15 atoms, 288 k-points) on 16 vCPUs, summing to 2.6 min.", "r²SCAN+U relaxation, 2 runs (15 atoms, 4×4×4 k-mesh, spin-polarised, 6 steps): 41 to 62 s each on 16 vCPUs (Intel Xeon).", "r²SCAN+U single point with band energies, 2 runs (15 atoms, 288 k-points, spin-polarised): 48 s (bands at 11 k-points) and 51 s (bands at 39 k-points) on 16 vCPUs (Intel Xeon).", "r²SCAN+U single point with band energies (15 atoms, 36 k-points, bands at 10 k-points, spin-polarised): 61 s on 4 vCPUs (Intel Xeon).", "r²SCAN+U+SOC single point with band energies (15 atoms, 36 k-points, bands at 10 k-points): 54 s on 16 vCPUs (Intel Xeon).", "Together these used 2.2 vCPU-hours."]}}